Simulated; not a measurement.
{"formula": "Ca6Ag16N", "space_group": "Im-3m", "property": "plasma frequency and Fermi velocity", "method": {"name": "r²SCAN", "program": "The DFT code and BoltzTraP2 26.3.1", "known_error": "In our tests on 28 metals, its plasma frequencies missed the measured ones by 13% in the median and were mostly too high, most of all in the magnets Fe and FeSn, at 1.7 and 2.6 times the measured."}, "notes": ["BoltzTraP2 interpolated the bands from 897 irreducible k-points. The sums over the Fermi surface are at 300 K, without spin–orbit coupling. The plasma frequency is Drude's, unscreened. All electrons are taken to have one mean free path λ, which isn't calculated. Correlations that make electrons heavier are left out."], "structure": {"cell": {"a": 9.782}, "sites": [["Ca", "12e", 0.2553, 0, 0], ["Ag", "8c", 0.25, 0.25, 0.25], ["Ag", "24h", 0, 0.3467, 0.3467], ["N", "2a", 0, 0, 0]], "relaxed_in": "r²SCAN", "starting_structure": "a measured one from the Crystallography Open Database"}, "values": {"plasma_frequency_eV": 3.16, "rms_fermi_velocity_1e5_m_per_s": 5.12, "resistivity_times_mean_free_path_1e-16_ohm_m2": 27.6}, "ground_state": {"method": "r²SCAN", "program": "dft", "energy_above_hull_meV_per_atom": 0, "magnetic_order": "none"}, "notes_on_the_results": {"notes": ["On their own k-mesh, these sums have 0.30 states per eV and atom at the Fermi level."]}, "run_times": {"this_property": ["r²SCAN single point with band energies, 12 runs (23 atoms, 5×5×5 k-mesh): from 13 s (bands at 16 k-points) to 73 s (bands at 449 k-points) on 16 vCPUs (AMD EPYC), summing to 10 min.", "BoltzTraP2, band interpolation and Boltzmann transport, 6 runs (23 atoms, 7 bands): from 4 s (16 irreducible k-points) to 26 s (897 irreducible k-points) on 4 vCPUs (AMD EPYC), summing to 53 s.", "Together these used 2.8 vCPU-hours."]}}